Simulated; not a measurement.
{"formula": "Mg2TiPd9", "space_group": "P4/mmm", "property": "optical response and colour of a metal", "method": {"name": "r²SCAN", "program": "dft", "known_error": "In our tests on 21 metals, its reflectance near 633 nm missed the measured one by 4 percentage points in the median, but by 19 to 28 in copper, TiN and AuAl₂, and in an earlier test by 38 in VN."}, "notes": ["The spectrum is that of independent particles, without local fields or spin–orbit coupling. The free electrons' damping isn't calculated, but taken as 0.1 eV. The transitions between bands are smeared by 0.1 eV, and their lifetimes, which would smooth peaks and dips, are left out.", "A reflectance is a flat surface's at normal incidence, and the colour is that of its mirror reflection in daylight. They and ε are means over polarisations. The film is free-standing and has that mean ε, and the sunlight is AM1.5G. The sphere is far smaller than the wavelength, and a value for a range is a mean over photon energy. The dip is the lowest clear local minimum from 390 to 750 nm, and its place is only rough.", "The lowest plasmon is taken as the first energy at which ε₁ rises through zero with an ε₂ under 2, or under 5 if that zero is sharp. The strongest peak of energy loss can lie far higher. Over 8 eV ε₁ often grazes zero, so the plasmon can be many eV wide, and another zero could have counted. Its energy hasn't been tested against measurement."], "structure": {"cell": {"a": 3.912, "c": 11.804}, "sites": [["Mg", "2g", 0, 0, 0.334], ["Ti", "1a", 0, 0, 0], ["Pd", "1c", 0.5, 0.5, 0], ["Pd", "2e", 0, 0.5, 0.5], ["Pd", "2h", 0.5, 0.5, 0.3294], ["Pd", "4i", 0, 0.5, 0.1607]], "relaxed_in": "r²SCAN", "starting_structure": "a calculated one from the Alexandria database"}, "values": {"unscreened_plasma_energy_of_free_electrons_eV": 4.35, "least_unscreened_plasma_energy_over_polarisations_eV": 3.37, "polarisation_of_plasmon_and_onset": "across c", "lowest_plasmon_eV": 8.11, "interband_onset_eV": null, "reflectance_percent": {"450 nm": 57, "550 nm": 66, "633 nm": 67, "650 nm": 67}, "permittivity_at_633_nm": {"ε1": -10, "ε2": 33}, "dip_in_reflectance": {"wavelength_nm": 450, "reflectance_percent": 57}, "interband_ε2": {"0.5 eV": 63, "0.75 eV": 38, "1 eV": 24, "1.25 eV": 24, "1.5 eV": 35, "2 eV": 31, "3 eV": 16, "5 eV": 5.0}, "plasmonic_quality_−ε1/ε2_at_633_nm": 0.31, "colour_CIELAB": {"L*": 85, "a*": 0, "b*": 7, "C*": 7}, "sunlight_absorbed_by_an_opaque_piece_percent": 36, "daylight_through_a_10_nm_film_percent": 18, "width_of_hyperbolic_range_eV": 0.0, "absorption_of_a_small_sphere_in_water_um2_per_um3": {"400 to 700 nm": 13, "700 to 1350 nm": 4.3}, "mean_interband_ε2_from_800_to_2500_nm": 33}, "ground_state": {"method": "r²SCAN", "program": "dft", "energy_above_hull_meV_per_atom": 9, "magnetic_order": "none"}, "notes_on_the_results": {"notes": ["The free electrons' plasma energy is 4.35 eV (4.8 across c and 3.4 along c). The plasmon is given for light polarised across c, where the crystal conducts best. That polarisation's ε₁ first rises through zero at 1.12 eV, but with an ε₂ of 21 that is too damped to count as a plasmon. The lowest zero that is sharp, or has little loss, is the plasmon at 8.11 eV.", "Up to 8 eV, the mean ε₂ of the transitions between bands has a local peak of 40 at 1.7 eV. For light polarised across c, the ε₂ of the transitions between bands is already over 1 at 0.3 eV, the lowest energy that is looked at, so no onset is given. A clear window, in which it stays under 1 just above the plasmon, is looked for only where the plasmon lies under 5 eV.", "The absorption of a small sphere of it in water has no strong, clear peak between 0.5 and 5 eV, but rises to 106 μm² per μm³ by 5 eV. The sphere's plasmon needs ε₁ near −3.5 and a small ε₂.", "From 1.72 eV to 1.77 eV, ε₁ is negative for one polarisation and positive for another. But to count as hyperbolic it has to be larger in size than ε₂ in both, and no such range is 0.05 eV wide. Within that stretch it comes nearest at 1.73 eV, where ε is −1.6 + 42i across c and 1.5 + 38i along c."]}, "run_times": {"this_property": ["r²SCAN single point with independent-particle optics (12 atoms, 324 k-points, 162-point k-mesh for the optics, 205 bands, k·p interpolation between the k-points): 3.2 min on 4 vCPUs (AMD EPYC)."]}}